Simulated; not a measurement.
{"formula": "RhIr3ZnB3", "space_group": "Pmmm", "property": "Mössbauer parameters", "of": {"nucleus": "193Ir"}, "method": {"name": "r²SCAN", "program": "dft", "known_error": "These runs use's own PAW data, which differ from the ground state's."}, "notes": ["Spin–orbit coupling is left out, which can move the gradients at and beside Ir. In our tests it moved some heavy elements' by next to nothing, and Bi's in Bi₂Se₃ by over half."], "caution": "Some of these results are doubtful; see the notes after them.", "structure": {"cell": {"a": 2.793, "b": 2.831, "c": 23.05}, "sites": [["Rh", "2q", 0, 0, 0.42], ["Ir", "2r", 0, 0.5, 0.3104], ["Ir", "2s", 0.5, 0, 0.0848], ["Ir", "2t", 0.5, 0.5, 0.1986], ["Zn", "1e", 0, 0.5, 0], ["Zn", "1h", 0.5, 0.5, 0.5], ["B", "2q", 0, 0, 0.2423], ["B", "2r", 0, 0.5, 0.1228], ["B", "2t", 0.5, 0.5, 0.3795]], "relaxed_in": "r²SCAN", "starting_structure": "a calculated one, made by putting other elements into a structure from the Materials Project or the Crystallography Open Database and relaxing it with the learned potential PET-OMat"}, "values": {"sites": {"Ir1": {"isomer_shift_mm_per_s": -0.13, "quadrupole_splitting_mm_per_s": 0.61, "Vzz_1e21_V_per_m2": 3.68, "asymmetry": 0.64, "Vzz_axis": "along c"}, "Ir2": {"isomer_shift_mm_per_s": -0.53, "quadrupole_splitting_mm_per_s": 1.82, "Vzz_1e21_V_per_m2": 11.0, "asymmetry": 0.68, "Vzz_axis": "along c"}, "Ir3": {"isomer_shift_mm_per_s": -0.54, "quadrupole_splitting_mm_per_s": 0.19, "Vzz_1e21_V_per_m2": 1.21, "asymmetry": 0.42, "Vzz_axis": "along a"}}, "mean_isomer_shift_mm_per_s": -0.4}, "ground_state": {"method": "r²SCAN", "program": "dft", "energy_above_hull_meV_per_atom": 11, "magnetic_order": "none"}, "notes_on_the_results": {"notes": ["The parameters are for atoms at rest. Velocities are for the γ ray of 73 keV. The splitting has the sign of eQVzz, for the ground level's tabulated quadrupole moment Q of +751 mb (Stone, IAEA, INDC(NDS)-0833, 2021). A site's number counts its element's sites in the structure's order.", "At Ir1, a coarser mesh of k-points changes the quadrupole splitting by 0.09 mm/s.", "At Ir2, a coarser mesh of k-points changes the quadrupole splitting by 0.09 mm/s.", "At Ir3, a coarser mesh of k-points changes the quadrupole splitting by 0.02 mm/s.", "By Löwdin's projections in the DFT code, Ir1's d orbitals hold 7.85 electrons, and dxy + dx²−y² − (dxz + dyz)/2 − dz² is +0.17, with z along the axis of Vzz; Ir2's d orbitals hold 8.01 electrons, and dxy + dx²−y² − (dxz + dyz)/2 − dz² is −0.37, with z along the axis of Vzz; Ir3's d orbitals hold 7.80 electrons, and dxy + dx²−y² − (dxz + dyz)/2 − dz² is +0.18, with z along the axis of Vzz. These counts move charge from anions to cations, so they compare only between sites with like neighbours, and to about 0.03 electron. A positive imbalance makes Vzz more positive, but uneven p orbitals, which aren't counted, often outweigh it.", "The isomer shift is against Ir metal, from the density at the nucleus by a straight line that is fitted to the measured shifts of 7 sites. So few sites make the known error itself unsure, and five of them are complex ions, which we calculated in salts of our own choice."]}, "run_times": {"this_property": ["r²SCAN single point with electric field gradients (16 atoms, 1,020 k-points): 2.6 min on 4 vCPUs (Intel Xeon).", "r²SCAN single point with electric field gradients on a coarser k-mesh as a check (16 atoms, 540 k-points): 74 s on 4 vCPUs (Intel Xeon).", "r²SCAN single point (16 atoms, 540 k-points): 14 s on 16 vCPUs (AMD EPYC).", "Together these used 19 vCPU-minutes."]}}